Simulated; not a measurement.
{"formula": "Hg2CdSe2S", "space_group": "Cmc2_1", "property": "Raman spectrum", "method": {"name": "harmonic modes at Γ, from force constants by displacements in r²SCAN+rVV10, and Born charges and Raman tensors by perturbation theory in r²SCAN, with Placzek's formula for a powder's areas at 532 nm and 300 K, off resonance", "program": "The DFT code, with our own scripts for the modes, their symmetries and their areas", "known_error": "In our tests on 40 insulators, half of 110 measured Raman lines were met within 1.4%, and nine in ten within 7%."}, "notes": ["Those differ slightly, which adds to the error of any difference between the runs, and can by itself fail a check.", "Strongest means of largest area. Widths aren't calculated, and a narrow line may stand taller.", "Only a few kinds of bond are examined in naming a mode's motion, so it may also stretch others.", "Polar modes are given at their transverse frequencies, with only the Raman area that is scattered within about 15 cm⁻¹ of those. Their longitudinal and oblique waves scatter at other frequencies, and are left out of the lines, the total and the shares.", "Stability away from Γ wasn't calculated."], "caution": "Some of these results are doubtful; see the notes after them.", "structure": {"cell": {"a": 12.823, "b": 7.397, "c": 6.99}, "sites": [["Hg", "8b", 0.1622, 0.1732, 0], ["Cd", "4a", 0, 0.3433, 0.4815], ["Se", "8b", 0.1637, 0.1685, 0.618], ["S", "4a", 0, 0.3398, 0.1191]], "relaxed_in": "r²SCAN+rVV10", "starting_structure": "a calculated one from the Alexandria database"}, "values": {"lines_allowed_by_symmetry": 33, "strongest_line_cm-1": null, "strongest_line_percent_of_area": null, "strongest_line_efficiency_1e-9_per_cm_per_sr": null, "total_efficiency_1e-9_per_cm_per_sr": null, "lines": [{"frequency_cm-1": 18, "symmetry": "A1", "area_percent_of_strongest": null, "kinetic_energy_and_motion": "Hg 81%, Se 16%"}, {"frequency_cm-1": 20, "symmetry": "A2", "area_percent_of_strongest": null, "kinetic_energy_and_motion": "Hg 77%"}, {"frequency_cm-1": 24, "symmetry": "B1", "area_percent_of_strongest": null, "kinetic_energy_and_motion": "Hg 88%"}, {"frequency_cm-1": 28, "symmetry": "A2", "area_percent_of_strongest": null, "kinetic_energy_and_motion": "Hg 87%"}, {"frequency_cm-1": 32, "symmetry": "A1", "area_percent_of_strongest": null, "kinetic_energy_and_motion": "Hg 62%, Cd 25%"}, {"frequency_cm-1": 36, "symmetry": "B1", "area_percent_of_strongest": null, "kinetic_energy_and_motion": "Hg 65%, Cd 22%"}, {"frequency_cm-1": 37, "symmetry": "B2", "area_percent_of_strongest": null, "kinetic_energy_and_motion": "Hg 73%, Cd 15%"}, {"frequency_cm-1": 40, "symmetry": "A2", "area_percent_of_strongest": null, "kinetic_energy_and_motion": "Hg 52%, Cd 29%, Se 19%"}, {"frequency_cm-1": 42, "symmetry": "B2", "area_percent_of_strongest": null, "kinetic_energy_and_motion": "Hg 50%, Cd 34%"}, {"frequency_cm-1": 49, "symmetry": "A1", "area_percent_of_strongest": null, "kinetic_energy_and_motion": "Cd 70%, Hg 18%"}, {"frequency_cm-1": 94, "symmetry": "B1", "area_percent_of_strongest": null, "kinetic_energy_and_motion": "Hg 63%, Cd 30%"}, {"frequency_cm-1": 95, "symmetry": "A2", "area_percent_of_strongest": null, "kinetic_energy_and_motion": "Hg 58%, Cd 34%"}, {"frequency_cm-1": 95, "symmetry": "B2", "area_percent_of_strongest": null, "kinetic_energy_and_motion": "Hg 69%, Cd 27%"}, {"frequency_cm-1": 102, "symmetry": "A1", "area_percent_of_strongest": null, "kinetic_energy_and_motion": "Hg 49%, Cd 38%"}, {"frequency_cm-1": 116, "symmetry": "B2", "area_percent_of_strongest": null, "kinetic_energy_and_motion": "Cd 70%, Hg 22%"}, {"frequency_cm-1": 136, "symmetry": "A1", "area_percent_of_strongest": null, "kinetic_energy_and_motion": "Se 73%, Hg 17%"}, {"frequency_cm-1": 143, "symmetry": "B2", "area_percent_of_strongest": null, "kinetic_energy_and_motion": "Se 73%, Hg 16%"}, {"frequency_cm-1": 147, "symmetry": "B1", "area_percent_of_strongest": null, "kinetic_energy_and_motion": "Se 75%"}, {"frequency_cm-1": 159, "symmetry": "A1", "area_percent_of_strongest": null, "kinetic_energy_and_motion": "Se 76%"}, {"frequency_cm-1": 159, "symmetry": "A2", "area_percent_of_strongest": null, "kinetic_energy_and_motion": "Se 81%"}, {"frequency_cm-1": 163, "symmetry": "A2", "area_percent_of_strongest": null, "kinetic_energy_and_motion": "Se 90%"}, {"frequency_cm-1": 166, "symmetry": "B1", "area_percent_of_strongest": null, "kinetic_energy_and_motion": "Se 83%"}, {"frequency_cm-1": 171, "symmetry": "B2", "area_percent_of_strongest": null, "kinetic_energy_and_motion": "Se 90%"}, {"frequency_cm-1": 176, "symmetry": "A2", "area_percent_of_strongest": null, "kinetic_energy_and_motion": "Se 77%, Cd 18%"}, {"frequency_cm-1": 181, "symmetry": "B1", "area_percent_of_strongest": null, "kinetic_energy_and_motion": "Se 82%"}, {"frequency_cm-1": 182, "symmetry": "B2", "area_percent_of_strongest": null, "kinetic_energy_and_motion": "Se 85%"}, {"frequency_cm-1": 184, "symmetry": "A1", "area_percent_of_strongest": null, "kinetic_energy_and_motion": "Se 84%"}, {"frequency_cm-1": 245, "symmetry": "A2", "area_percent_of_strongest": null, "kinetic_energy_and_motion": "S 93%; stretches Hg–S"}, {"frequency_cm-1": 252, "symmetry": "B1", "area_percent_of_strongest": null, "kinetic_energy_and_motion": "S 87%; stretches Hg–S"}, {"frequency_cm-1": 252, "symmetry": "A1", "area_percent_of_strongest": null, "kinetic_energy_and_motion": "S 88%; stretches Cd–S and Hg–S"}, {"frequency_cm-1": 256, "symmetry": "B2", "area_percent_of_strongest": null, "kinetic_energy_and_motion": "S 86%; stretches Cd–S"}, {"frequency_cm-1": 275, "symmetry": "A1", "area_percent_of_strongest": null, "kinetic_energy_and_motion": "S 86%; stretches Cd–S"}, {"frequency_cm-1": 278, "symmetry": "B2", "area_percent_of_strongest": null, "kinetic_energy_and_motion": "S 93%; stretches Cd–S"}], "optical_modes_by_where_symmetry_allows_them": {"Raman": "8A2", "Raman and infrared": "9A1 + 7B1 + 9B2"}, "mean_electronic_permittivity": null}, "ground_state": {"method": "r²SCAN+rVV10", "program": "dft", "energy_above_hull_meV_per_atom": 39, "magnetic_order": "none"}, "notes_on_the_results": {"notes": ["In r²SCAN+rVV10 the crystal has almost no gap, so any laser would be in resonance.", "In r²SCAN+rVV10 the gap is only 0.09 eV, under our limit of 0.1 eV, below which the response to a field may not be converged.", "In r²SCAN+rVV10 the least direct gap is only 0.09 eV, under our limit of 0.7 eV, below which a response of third order depends strongly on the gap, and may not be converged. So the lines' areas, the permittivity and any longitudinal frequency are unsettled, and nothing that rests on them counts as a value.", "Its lines under 50 cm⁻¹ aren't counted among the strongest, in the shares or in the efficiencies. They lie close to the laser's own line, and their areas go nearly as the inverse square of an unsure frequency. As calculated, and in percent of the strongest line above 50 cm⁻¹, those areas are 73 at 18, 2 at 20, 58 at 24, under 1 at 28, 172 at 32, 5 at 36, 11 at 37, 2 at 40, 6 at 42 and 175 at 49 cm⁻¹.", "By the unsettled areas, the line of largest area above 50 cm⁻¹, at 136 cm⁻¹ and of symmetry A1, has an efficiency of 6717 × 10⁻⁹ per cm and steradian, and 31% of the area of all the transverse lines above 50 cm⁻¹. Together, they have 21547 × 10⁻⁹ per cm and steradian.", "In the vibration at 136 cm⁻¹, with the largest move of an atom taken as 0.1 Å, the first-order changes of length include −0.01 to +0.06 Å for Cd–S (2.53 Å long), −0.03 Å for Cd–Se (2.64 Å long) and −0.07 to +0.12 Å for Hg–Se (2.65 to 2.67 Å long).", "With a least direct gap of only 0.09 eV in r²SCAN+rVV10, the Raman strengths are rough, and in our test a gap of 1.2 eV gave ZnO the wrong strongest line. They grow fast as a gap narrows, so any error in the gap shows in them, and a laser of 2.33 eV that is near the real gap, or above it, gives other strengths, by resonance.", "The lowest frequency is too near zero to tell whether the crystal would distort, since for such a vibration a real one under 20 cm⁻¹ can't be told from an imaginary one.", "Spin–orbit coupling, which this spectrum leaves out, closes the crystal's calculated gap, and if it closes the real one these values don't hold.", "The remaining notes are on the crystal's structure and ground state.", "In r²SCAN+rVV10, a gap as narrow as this crystal's is often half the real one, or less."]}, "run_times": {"this_property": ["r²SCAN+rVV10 finite-difference Γ-point phonons with their ground state (12 atoms, 256 k-points): 19 min on 16 vCPUs (AMD EPYC).", "r²SCAN+rVV10 finite-difference Γ-point phonons with their ground state (12 atoms, 120 k-points): 4.2 min on 16 vCPUs (AMD EPYC).", "r²SCAN DFPT permittivity and Born charges with their ground state (12 atoms, 120 k-points, 9×9×9 k-mesh for the density and further k-points of its own for the field's response): 5.8 min on 16 vCPUs (AMD EPYC).", "r²SCAN DFPT Raman tensors and χ⁽²⁾ with their ground state (12 atoms, 36 k-points, 7×7×7 k-mesh for the density and further k-points of its own for the field's response): 50 min on 16 vCPUs (AMD EPYC).", "Together these used 21 vCPU-hours."]}}